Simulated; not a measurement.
{"material": "amorphous B₆₉Mg₃₁ oxide", "family": "silicate glasses and oxynitrides", "design": {"base": "B", "second": "Mg", "second_percent": 31, "third": null, "third_percent": 0, "fourth": null, "fourth_percent": 0, "nitrogen": 0}, "nominal_atomic_percent": {"B": 29.42, "Mg": 13.22, "O": 57.36}, "method": "The learned potential PET-MAD-S 1.6 cooled 6 melts of about 102 atoms (starting temperature 2600 to 3200 K) at 71 to 87 K/ps, with its pressure corrected to DFT's, to 45% of their starting temperature, and then to 300 K in a few ps. r²SCAN+rVV10 then relaxed each glass's atoms and volume at 0 K. Springs kept the hot anions from pairing. So fast a quench leaves more disorder than a real glass has, and the composition may really crystallise or unmix. VASP then calculated the cells in r²SCAN+rVV10 at one k-point, without spin. A cell counts as relaxed if no force is over 0.15 eV/Å. A learned potential proposes how the ions follow a strain or a field, and directions in which it slides are pinned. That can leave one cell's modulus a fifth too high. The moduli are Voigt's averages, an upper bound. Neighbours are counted within 1.32 times the cation's usual distance to its three nearest anions, and their means are over the cations. The mean bond length averages each kind of bond's median. The formation energy is from the elements' crystals and molecules, whose runs had their own cutoff and k-meshes, with no correction. The electrons' responses are plain r²SCAN's. The spectrum is of independent electrons on a finer mesh, with the empty bands raised by HSE06's shift. Tauc's line is fitted where α is 30,000 to 200,000 per cm, and no gap is given where it ends well below the cells' lowest transitions. The index is at 633 nm, from ε∞ in a finite field, with that spectrum's dispersion.", "check_against_measurements": {"summary": "Against measurements on dense films and bulk glasses of oxides and oxynitrides, this method's mean error, and its root-mean-square error in a change, were: density 1% low and 5% (45 cases); Young's modulus 18% low and 21% (29 cases); index 1% high and 3% (34 cases); dielectric constant κ 3% low and 37% (76 cases); Tauc gap 13% low and 23% (31 cases, and 1 with no value). Over amorphous materials of all sorts, they were 1% high and 2% for 50 bond lengths, and 1% high and 13% for 53 coordination numbers. No formation energy or thermal conductivity was compared.", "properties": {"density": {"bar": "met", "least_change_taken_as_resolved": "12%"}, "Young's modulus": {"bar": "missed, with an error in a change of 21% (23% among films), against a bar of 11% and 64% for predicting no change", "least_change_taken_as_resolved": "26%"}, "refractive index": {"bar": "missed, with an error in a change of 4.1% among films, against a bar of 3.5% and 19% for predicting no change", "least_change_taken_as_resolved": "7%"}, "dielectric constant κ": {"bar": "missed, with an error in a change of 37% (45% among films), against a bar of 15% and 90% for predicting no change", "least_change_taken_as_resolved": "57%"}, "Tauc gap": {"bar": "missed, with an error in a change of 23%, against a bar of 9% and 39% for predicting no change", "least_change_taken_as_resolved": "26%"}, "mean bond length": {"bar": "missed, with an error in a change of 2.7% among films, against a bar of 2% and 22% for predicting no change", "least_change_taken_as_resolved": "4%"}, "mean coordination number": {"bar": "missed, with an error in a change of 13% (15% among films), against a bar of 10% and 69% for predicting no change", "least_change_taken_as_resolved": "17%"}}}, "density_g_per_cm3": {"mean": 2.342, "standard_error": 0.03, "cells": 6}, "youngs_modulus_gpa": {"mean": 68.653, "standard_error": 5.616, "cells": 6}, "refractive_index": {"mean": 1.555, "standard_error": 0.009, "cells": 4}, "static_dielectric_constant": {"mean": 5.566, "standard_error": 0.15, "cells": 4}, "tauc_gap_ev": {"mean": 6.899, "standard_error": 0.117, "cells": 4}, "mean_coordination": {"mean": 3.766, "standard_error": 0.007, "cells": 6}, "mean_bond_length_angstrom": {"mean": 1.667, "standard_error": 0.003, "cells": 6}, "formation_energy_ev_per_atom": {"mean": -2.66, "standard_error": 0.009, "cells": 6}, "reuss_lower_bound_on_youngs_modulus_gpa": 56.966, "neighbours": {"B": {"O": {"number": 3.117, "median_distance_angstrom": 1.382}}, "Mg": {"O": {"number": 5.21, "median_distance_angstrom": 2.045}}, "O": {"B": {"number": 1.598, "median_distance_angstrom": 1.382}, "Mg": {"number": 1.202, "median_distance_angstrom": 2.045}}}, "spectrum": {"note": "Near and below the gap it includes the defect states that so fast a quench leaves.", "photon_energy_ev": [5.9, 6.4, 6.9, 7.4, 7.9, 8.4, 8.9, 9.4, 9.9], "epsilon_2": [0.003, 0.012, 0.043, 0.117, 0.23, 0.497, 0.897, 1.445, 2.126]}, "notes_on_the_results": {"remarks": ["HSE06's highest filled and lowest empty levels at Γ, which may be a defect's, lie 6.42, 6.16, 5.37, 6.25 eV apart in the cells. It puts the six levels on each side of the gap 1.15 eV further apart, on average, than r²SCAN does.", "Tauc's line is fitted to the cells' mean r²SCAN spectrum of independent electrons, raised by that much, where α is 30,000 to 200,000 cm⁻¹. α first reaches 10,000 cm⁻¹ at 6.95 eV and 100,000 cm⁻¹ at 8.35 eV.", "The cells' own indices are 1.580, 1.546, 1.549, 1.544, and those cells' mean density is 2.370 g/cm³."]}, "run_times": ["melt and quench on the learned potential PET-MAD-S 1.6 (with VASP's single points, to correct its pressure), 6 runs (101 to 103 atoms): 3,315 to 6,963 s each on 4 vCPUs (AMD EPYC).", "r²SCAN+rVV10 relaxation in VASP, 6 runs (101 to 103 atoms): 221 to 2,134 s each on 16 vCPUs (AMD EPYC).", "r²SCAN response to a field in VASP, 4 runs (101 to 103 atoms): 800 to 1,010 s each on 16 vCPUs (AMD EPYC, Intel Xeon).", "r²SCAN+rVV10 force constants in VASP, 4 runs (101 to 103 atoms): 411 to 569 s each on 16 vCPUs (AMD EPYC, Intel Xeon).", "r²SCAN+rVV10 elastic constants in VASP, 6 runs (101 to 103 atoms): 339 to 780 s each on 16 vCPUs (AMD EPYC, Intel Xeon).", "HSE06 levels in VASP, 4 runs (101 to 103 atoms): 109 to 197 s each on 16 vCPUs (AMD EPYC).", "r²SCAN optical spectrum in VASP, 4 runs (101 to 103 atoms): 386 to 818 s each on 16 vCPUs (AMD EPYC, Intel Xeon).", "r²SCAN response to a field in VASP (again, by damped steps, as the Born charges had missed their sum rule) (103 atoms): 845 s on 16 vCPUs (Intel Xeon)."]}